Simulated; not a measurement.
{"formula": "Li4Ba3Sb4", "space_group": "Immm", "property": "Seebeck coefficient against doping and temperature", "of": {"carriers": "holes"}, "method": {"name": "Boltzmann equation at a constant relaxation time, on r²SCAN's bands with spin–orbit coupling and without rVV10", "program": "The DFT code and BoltzTraP2 26.3.1", "known_error": "In our tests on six undoped semimetals at 300 K, it had the wrong sign in four, and missed the measured coefficients by 9 to 177 μV/K. In later tests with the DFT code on ScAs and WSi₂, whose bands overlap by over 1 eV, it had the right signs, and missed their small coefficients by up to 7 μV/K. Our only test on a doped crystal whose bands overlap by over 0.1 eV in r²SCAN was Cu₃SbSe₄, which is really a semiconductor, and there it missed measured coefficients by up to 340 μV/K. Our checks add no k-points between the lines that a note describes, so a value can occasionally be off by several times what they show, above all where many bands cross near an edge, as in a supercell."}, "notes": ["Each mass is that of one parabolic band with as many holes and the same conductivity or Seebeck coefficient. Those are of the holes alone, and count the undoped crystal's own among them.", "The values without an axis are for grains of all orientations side by side.", "While one sign of carrier conducts, the coefficient depends on how the relaxation time changes with energy, and not on its length. The second set of values has scattering in proportion to the density of states, which in doped crystals missed measurements by more, nearly always falling short, and sometimes had the wrong sign. Among undoped semimetals it had the measured sign in CoSi, NbP, NbAs, TaAs and ScAs, but on r²SCAN's bands not in Fe₂VAl.", "Doping only moves the Fermi level in the static crystal's bands, which is crude at 10²¹ per cm³. Phonon drag and polarons are left out, and whether the crystal can be so doped or so heated isn't calculated."], "caution": "Some of these results are doubtful; see the notes after them.", "structure": {"cell": {"a": 5.006, "b": 7.627, "c": 16.466}, "sites": [["Li", "8l", 0, 0.3065, 0.3246], ["Ba", "2a", 0, 0, 0], ["Ba", "4j", 0.5, 0, 0.3677], ["Sb", "4h", 0, 0.1854, 0.5], ["Sb", "4i", 0, 0, 0.2131]], "relaxed_in": "r²SCAN+rVV10", "starting_structure": "a calculated one from the Materials Project"}, "values": {"net_doping_per_cm3": [1e+18, 1e+19, 1e+20, 1e+21], "seebeck_coefficient_microvolt_per_K": {"300 K": [3, 6, 39, 19], "600 K": [4, 7, 36, 39], "900 K": [-3, 0, 22, 53]}, "seebeck_coefficient_with_scattering_by_density_of_states_microvolt_per_K": {"300 K": [-31, -27, 14, 5], "600 K": [-54, -52, -27, 10], "900 K": [-67, -66, -53, 5]}, "seebeck_coefficient_by_axis_microvolt_per_K": {"a": {"300 K": [60, 62, 77, 24], "600 K": [80, 83, 100, 51], "900 K": [82, 84, 100, 72]}, "b": {"300 K": [-35, -32, -1, 12], "600 K": [-48, -46, -22, 19], "900 K": [-61, -60, -45, 15]}, "c": {"300 K": [170, 165, 125, 21], "600 K": [202, 199, 167, 50], "900 K": [211, 208, 185, 75]}}, "conductivity_over_relaxation_time_1e18_per_ohm_m_s": {"300 K": [11, 11, 12, 41], "600 K": [15, 15, 15, 39], "900 K": [19, 19, 19, 37]}, "conductivity_over_relaxation_time_by_axis_1e18_per_ohm_m_s": {"a": {"300 K": [9.1, 9.3, 13, 61], "600 K": [13, 13, 16, 58], "900 K": [17, 17, 19, 55]}, "b": {"300 K": [21, 21, 19, 44], "600 K": [29, 28, 26, 41], "900 K": [37, 36, 34, 38]}, "c": {"300 K": [1.7, 1.8, 3.3, 19], "600 K": [2.6, 2.7, 4.0, 18], "900 K": [3.4, 3.5, 4.6, 17]}}, "undoped_seebeck_coefficient_microvolt_per_K": {"300 K": 3, "600 K": 3, "900 K": -3}, "undoped_seebeck_coefficient_with_scattering_by_density_of_states_microvolt_per_K": {"300 K": -31, "600 K": -54, "900 K": -67}, "undoped_seebeck_coefficient_by_axis_microvolt_per_K": {"a": {"300 K": 59, "600 K": 80, "900 K": 82}, "b": {"300 K": -35, "600 K": -49, "900 K": -61}, "c": {"300 K": 171, "600 K": 202, "900 K": 211}}, "undoped_conductivity_over_relaxation_time_1e18_per_ohm_m_s": {"300 K": 11, "600 K": 15, "900 K": 19}, "undoped_conductivity_over_relaxation_time_by_axis_1e18_per_ohm_m_s": {"a": {"300 K": 9.1, "600 K": 13, "900 K": 17}, "b": {"300 K": 21, "600 K": 29, "900 K": 37}, "c": {"300 K": 1.6, "600 K": 2.6, "900 K": 3.4}}, "undoped_carriers_of_each_sign_per_cm3": {"300 K": 7.2e+19, "600 K": 1.1e+20, "900 K": 1.6e+20}, "fermi_level_below_the_valence_band_top_eV": {"300 K": [0.08, 0.08, 0.11, 0.33], "600 K": [0.07, 0.07, 0.1, 0.32], "900 K": [0.05, 0.06, 0.09, 0.31]}, "conductivity_mass_in_electron_masses": {"300 K": [0.38, 0.38, 0.41, 0.68], "600 K": [0.45, 0.45, 0.47, 0.72], "900 K": [0.54, 0.54, 0.55, 0.79]}, "seebeck_mass_in_electron_masses": {"300 K": [0.92, 0.92, 0.95, 0.64], "600 K": [0.92, 0.92, 0.92, 0.69], "900 K": [0.88, 0.88, 0.88, 0.7]}, "highest_power_factor_over_relaxation_time_1e10_W_per_m_K2_s": {"300 K": 5.7, "600 K": 11, "900 K": 12}, "doping_at_that_power_factor_per_cm3": {"300 K": 3e+20, "600 K": 5e+20, "900 K": 7e+20}, "seebeck_coefficient_at_that_power_factor_microvolt_per_K": {"300 K": 53, "600 K": 65, "900 K": 63}, "overlap_of_these_bands_eV": 0.11}, "ground_state": {"method": "r²SCAN+rVV10", "program": "dft", "energy_above_hull_meV_per_atom": 0, "magnetic_order": "none"}, "notes_on_the_results": {"notes": ["The undoped crystal's own electrons and holes change the coefficient by 10 μV/K or more up to 10²⁰ per cm³ at 300 K, up to 10²⁰ at 600 K and up to 10²⁰ at 900 K, and the second set's often at heavier doping and lower temperature too. Those values, of which some even have their sign reversed, hang on the overlap, and on giving electrons and holes the same relaxation time. r²SCAN can close a real gap. HSE06 gives these bands a gap of 0.02 eV.", "The bands have an overlap of 0.11 eV, against an overlap of 0.12 eV without spin–orbit coupling. A narrow gap or an overlap can change much with the method, and these results with it.", "Within 0.3 eV of their top, the valence bands have maxima at the zone-boundary point k = (0, 0, 1) (one valley), at a point near k = (0, 0.37, 0.01) (2 valleys, 0.05 eV lower) and at Γ (one valley, 0.18 eV lower). Here k is in the reciprocal axes of the conventional cell. Valleys with a barrier of under 15 meV between them count as one. Where two bands cross, the interpolation can make the crossing look like a valley.", "The sums count the calculated bands' states within 1.2 eV of the band edges, with BoltzTraP2's limit on the Fermi function's argument (fd._FD_XMAX) set to 60. For the second set, our script finds the mean squared velocity at each energy in bins of 0.005 meV, on up to eight randomly shifted k-meshes.", "BoltzTraP2 interpolated the bands from 512 k-points that symmetry leaves distinct, and misses further points near the edges by about 1 meV. The crystal's lattice planes lie up to 8.2 Å apart, so each k-point near a band edge was put on a line of 12 across the zone, at right angles to those planes. As a check, the sums were repeated with lines of half as many, and with a Fourier series that is smoother from one line to the next, and on a coarser mesh of the interpolated bands, each time with other random shifts. That changes the given tables of Seebeck coefficients and conductivities by 1% or less, with a coefficient's size taken as at least 86 μV/K and at most 500.", "If the real crystal has a gap, even HSE06 may leave it too narrow or closed, since the structure was relaxed without one, which can move the bonds that set it.", "The undoped values hang on the overlap, and the coefficient above all on the assumption that electrons and holes have the same relaxation time. At 300 and 600 K the two sets disagree even in its sign, so the bands alone don't settle it.", "The highest power factor is sought among the dopings of 10¹⁷ to 10²¹ per cm³ that give the coefficient the carriers' own sign, and leave the Fermi level within 0.5 eV of the overlap. At 300, 600 and 900 K its coefficient is under 100 μV/K in size, so the carriers' own conduction of heat would leave a poor thermoelectric.", "The remaining notes are on the crystal's structure and ground state.", "The ground state's bands, in r²SCAN+rVV10, touch or overlap only slightly, and that functional can close a real gap."]}, "run_times": {"this_property": ["r²SCAN single point, 2 runs (11 atoms): 5 s (36 k-points) and 9 s (135 k-points) on 4 vCPUs (AMD EPYC).", "r²SCAN single point (11 atoms, 320 k-points): 16 s on 16 vCPUs (Intel Xeon).", "r²SCAN single point with band energies, 2 runs (11 atoms, 135 k-points): 15 s (bands at 136 k-points) and 15 s (bands at 408 k-points) on 16 vCPUs (Intel Xeon).", "r²SCAN single point with band energies (11 atoms, 135 k-points, bands at 11 k-points): 9 s on 4 vCPUs (AMD EPYC).", "r²SCAN+SOC single point with band energies, 3 runs (11 atoms, 200 k-points): from 23 s (bands at 30 k-points) to 2.0 min (bands at 250 k-points) on 16 vCPUs (Intel Xeon), summing to 3.3 min.", "r²SCAN+SOC single point with band energies (11 atoms, 200 k-points, bands at 162 k-points): 49 s on 16 vCPUs (Intel Xeon).", "BoltzTraP2, band interpolation and Boltzmann transport, 4 runs (11 atoms, 7 bands): from 6 s to 20 s (both of those: 512 irreducible k-points) on 4 vCPUs (AMD EPYC), summing to 43 s.", "BoltzTraP2, band interpolation and search for valleys (11 atoms, 7 bands, 356 irreducible k-points): 2 s on 4 vCPUs (AMD EPYC).", "Together these used 83 vCPU-minutes."]}}